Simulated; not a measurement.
{"formula": "PbZrO3", "space_group": "Pba2", "property": "electric field gradients and quadrupole couplings", "method": {"name": "r²SCAN", "program": "dft", "known_error": "In our tests on 74 crystals, 83 quadrupole couplings of various elements lay typically 10% from the measured ones, and within 25% four times in five, though small ones can be far off."}, "notes": ["The gradients are for atoms at rest. Vzz is the tensor's principal value of largest size. A coupling is the size of eQVzz/h, for the isotope's tabulated quadrupole moment Q (Stone, IAEA, INDC(NDS)-0833, 2021). A site's number counts its element's sites in the structure's order.", "Spin–orbit coupling is left out, which can move the gradients at and beside Pb. In our tests it moved some heavy elements' by next to nothing, and Bi's in Bi₂Se₃ by over half.", "We haven't compared a gradient at Pb with measurement, so the known error doesn't cover it.", "The remaining notes are on the crystal's structure and ground state.", "The gap in r²SCAN is typically 20 to 30% too narrow, by our tests.", "With spin–orbit coupling a gap in r²SCAN is usually too narrow, so it needn't be nearer the real one than the gap without."], "values": {"sites": {"Pb": {"Vzz_1e21_V_per_m2": -32.0, "asymmetry": 0.25}, "Zr": {"Vzz_1e21_V_per_m2": 3.67, "asymmetry": 0.52, "isotope": "91Zr", "quadrupole_coupling_size_MHz": 15.6, "highest_NQR_line_MHz": 4.47}, "O1": {"Vzz_1e21_V_per_m2": -1.51, "asymmetry": 0.33, "Vzz_axis": "towards a neighbouring Zr", "isotope": "17O", "quadrupole_coupling_size_MHz": 0.933, "highest_NQR_line_MHz": 0.274}, "O2": {"Vzz_1e21_V_per_m2": -1.52, "asymmetry": 0.27, "Vzz_axis": "towards a neighbouring Zr", "isotope": "17O", "quadrupole_coupling_size_MHz": 0.94, "highest_NQR_line_MHz": 0.278}, "O3": {"Vzz_1e21_V_per_m2": 2.37, "asymmetry": 0.34, "Vzz_axis": "at 86° to its shortest bond (to Zr)", "isotope": "17O", "quadrupole_coupling_size_MHz": 1.47, "highest_NQR_line_MHz": 0.43}, "O4": {"Vzz_1e21_V_per_m2": 1.9, "asymmetry": 0.42, "Vzz_axis": "at 88° to its shortest bond (to Zr)", "isotope": "17O", "quadrupole_coupling_size_MHz": 1.18, "highest_NQR_line_MHz": 0.342}}}, "structure": {"cell": {"a": 5.948, "b": 11.8, "c": 4.185}, "sites": [["Pb", "4c", 0.1912, 0.1344, 0], ["Zr", "4c", 0.2386, 0.3781, 0.4515], ["O", "2a", 0, 0, 0.3893], ["O", "2b", 0, 0.5, 0.4171], ["O", "4c", 0.0307, 0.2394, 0.4129], ["O", "4c", 0.2162, 0.8655, 0.9325]], "relaxed_in": "r²SCAN", "starting_structure": "a calculated one from the Materials Project"}, "ground_state": {"method": "r²SCAN", "program": "dft", "energy_above_hull_meV_per_atom": 37, "magnetic_order": "none"}, "notes_on_the_results": {"notes": ["By Löwdin's projections, O2's p orbital along the axis of Vzz holds 1.65 electrons, and the two across it 1.67 each on average; O3's p orbital along the axis of Vzz holds 1.64 electrons, and the two across it 1.69 each on average; O4's p orbital along the axis of Vzz holds 1.65 electrons, and the two across it 1.68 each on average. These counts move charge from anions to cations, so they compare only between sites with like neighbours, and to about 0.03 electron. In our tests an imbalance of under 0.2 electron followed the gradient poorly.", "The remaining notes are on the crystal's structure and ground state.", "The crystal's relaxation began in space group Pba2 with 40 atoms in the primitive cell, and ended within 0.03 Å of a smaller cell in that group."]}, "run_times": {"this_property": ["r²SCAN single point with electric field gradients (20 atoms, 140 k-points): 30 s on 4 vCPUs (AMD EPYC).", "r²SCAN single point (20 atoms, 140 k-points): 54 s on 4 vCPUs (AMD EPYC).", "Together these used 5.6 vCPU-minutes."]}}